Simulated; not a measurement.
{"formula": "BiOF", "space_group": "Pbcm", "property": "refractive index and optical absorption", "method": {"name": "r²SCAN by independent particles, moved to HSE06's gap, without excitons, local fields, phonons or spin–orbit coupling", "program": "dft", "known_error": "In our tests on 54 crystals with direct gaps over 1.2 eV, it missed the refractive index measured below the gap by 3% on average, while Abbe numbers were about a quarter too high, and absorption near the edge was often only half the measured."}, "notes": ["If p, d or f levels of Bi form a band edge, spin–orbit coupling mixes them, which can brighten a weak or forbidden transition, though not one that parity forbids, and can shrink the spread between polarisations.", "The onsets share the error of HSE06's gap. In our tests on 56 compounds of Tl, Pb or Bi, HSE06 without spin–orbit coupling missed the measured gap by 0.5 eV on average, and was usually too wide.", "Coordinates of k are in the reciprocal axes of the conventional cell.", "The remaining notes are on the crystal's structure and ground state.", "With spin–orbit coupling a gap in r²SCAN is usually too narrow, so it needn't be nearer the real one than the gap without."], "caution": "Some of these results are doubtful; see the notes after them.", "values": {"refractive_index_at_long_wavelengths": 2.11, "electronic_permittivity": 4.46, "refractive_index_at_589_nm": 2.17, "refractive_index_at_589_nm_by_polarisation": {"along a": 2.1, "along b": 2.2, "along c": 2.19}, "birefringence_at_long_wavelengths": 0.092, "birefringence_at_589_nm": 0.101, "abbe_number": 29, "onset_of_direct_absorption_at_1_per_μm_eV": 5.06, "onset_above_band_gap_eV": 0.64, "onset_of_direct_absorption_at_10_per_μm_eV": 5.64, "direct_absorption_at_589_nm_per_μm": 0, "efficiency_of_an_ideal_solar_cell_0.5_μm_thick_by_direct_absorption_percent": 0.0}, "measured": ["Measured on BiOF (zavaritskite, P4/nmm): refractive index 2.213 (at 589 nm).", "Measured on BiOF (zavaritskite, P4/nmm): refractive index 2.213 (at 589 nm, in the basal plane)."], "structure": {"cell": {"a": 6.221, "b": 5.353, "c": 5.312}, "sites": [["Bi", "4d", 0.2064, 0.0156, 0.25], ["O", "4c", 0.9963, 0.25, 0], ["F", "4d", 0.3505, 0.4518, 0.25]], "relaxed_in": "r²SCAN", "starting_structure": "a calculated one from the Materials Project"}, "ground_state": {"method": "r²SCAN", "program": "dft", "energy_above_hull_meV_per_atom": 0, "magnetic_order": "none"}, "notes_on_the_results": {"notes": ["Every transition is moved up by 0.74 eV, which makes the least direct gap 4.41 eV, as in HSE06. That is also its band gap.", "The transition across r²SCAN's least direct gap, at the zone-boundary point k = (0.5, 0, 0), is forbidden or nearly so: its Kane energy 2|p|²/m is under 0.01 eV. The first transition at that point whose mean Kane energy is 1 eV or more lies 1.01 eV higher.", "Direct absorption that is under 1 per μm, but can still matter in a thick piece, begins at the least direct gap of 4.41 eV.", "Some polarisation reaches 1 per μm at 4.66 eV, and at 5.60 eV all of them do, a spread of 0.94 eV. By axis, it is first reached at 4.66 eV along a, 5.57 eV along b and 5.60 eV along c.", "Up to 11 eV, the mean ε₂, smoothed by 0.1 eV, has peaks of 8.9 at 6.1 eV, 7.3 at 7.4 eV, 8.6 at 8.3 eV and 6.1 at 9.5 eV.", "Spin–orbit coupling, which is left out, narrows the least direct gap by 0.46 eV, and may move the onsets by as much.", "The remaining notes are on the crystal's structure and ground state.", "The crystal's relaxation began in space group P2_1/c with 12 atoms in the primitive cell, and ended within 0.03 Å of the higher symmetry of space group Pbcm.", "Without spin–orbit coupling, a wide gap in r²SCAN of an oxide of Bi is typically within about 10% of the measured edge of absorption."]}, "run_times": {"this_property": ["HSE06 single point with band energies (12 atoms, 36 k-points, bands at 5 k-points): 21 s on 16 vCPUs (Intel Xeon).", "r²SCAN single point with independent-particle optics (12 atoms, 96 k-points, 48-point k-mesh for the optics, 94 bands, k·p interpolation between the k-points): 51 s on 4 vCPUs (Intel Xeon).", "r²SCAN single point with independent-particle optics (12 atoms, 96 k-points, 1 k-point for the optics, 22 empty bands): 11 s on 4 vCPUs (AMD EPYC).", "Together these used 9.7 vCPU-minutes."]}}